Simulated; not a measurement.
{"formula": "Tl2Cu2ThTe4", "space_group": "C2/m", "property": "effective masses", "method": {"name": "r²SCAN+rVV10 without spin–orbit coupling or phonons, as the bare bands' conductivity masses, averaged over each edge's carriers at 300 K", "program": "The DFT code and BoltzTraP2 26.3.1", "known_error": "We have no test on the bands of thorium, whose masses depend strongly on the functional."}, "notes": ["A carrier's mass is the harmonic mean over directions.", "The distance to the next band is the least at one k-point, among the states within 0.1 eV of the edge.", "In reality an actinide's 5f bands are much changed by spin–orbit coupling and by correlation, which are left out, so the figures for any edge that is made of them are only a rough guide.", "Coordinates of k are in the reciprocal axes of the conventional cell.", "The remaining notes are on the crystal's structure and ground state.", "r²SCAN+rVV10 puts Cu's and Ag's filled d levels too high, so such a compound's gap is typically 0.6 to 1.1 eV too narrow, and can close."], "caution": "Some of these results are doubtful; see the notes after them.", "structure": {"cell": {"a": 15.745, "b": 4.329, "c": 8.372, "beta": 109.65}, "sites": [["Tl", "4i", 0.1382, 0, 0.5631], ["Cu", "4i", 0.3147, 0, 0.0034], ["Th", "2a", 0, 0, 0], ["Te", "4i", 0.2071, 0, 0.1919], ["Te", "4i", 0.4738, 0, 0.2468]], "relaxed_in": "r²SCAN+rVV10", "starting_structure": "a calculated one from the Alexandria database"}, "values": {"electron_mass_mₑ": 0.58, "electron_masses_by_direction_mₑ": {"at 7° from c": 0.35, "along b": 0.51, "at 7° from the normal to the bc plane": 2.8}, "electron_density_of_states_mass_mₑ": 0.82, "effective_density_of_conduction_states_at_300_K_per_cm3": 1.9e+19, "conduction_bottom_at": "Γ", "distance_to_the_next_conduction_band_eV": 0.82, "hole_mass_mₑ": 1.1, "hole_masses_by_direction_mₑ": {"along b": 0.48, "at 18° from a": 2.0, "at 18° from the normal to the ab plane": 4.8}, "hole_density_of_states_mass_mₑ": 1.5, "effective_density_of_valence_states_at_300_K_per_cm3": 4.5e+19, "valence_top_at": "Γ", "distance_to_the_next_valence_band_eV": 0.19}, "ground_state": {"method": "r²SCAN+rVV10", "program": "dft", "energy_above_hull_meV_per_atom": 15, "magnetic_order": "none"}, "notes_on_the_results": {"notes": ["With spin–orbit coupling the conduction bottom is at the zone-boundary point k = (0.5, 0.5, 0), so the electrons' masses may differ from these."]}, "run_times": {"this_property": ["r²SCAN+rVV10 single point with band energies, 6 runs (9 atoms, 96 k-points): from 9 s (bands at 137 k-points) to 35 s (bands at 320 k-points) on 16 vCPUs, summing to 1.9 min.", "BoltzTraP2, band interpolation and Boltzmann transport (9 atoms, 5 bands, 705 irreducible k-points): 22 s on 4 vCPUs (AMD EPYC).", "Together these used 32 vCPU-minutes."]}}